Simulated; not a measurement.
{"formula": "Ca3Th2ZrP6", "space_group": "C2/m", "property": "spin–orbit splittings at the band edges", "method": {"name": "r²SCAN with spin–orbit coupling", "program": "dft", "known_error": "In our tests on 11 semiconductors with no atom heavier than tellurium, r²SCAN's split-off energies were typically 5% under the measured ones (in Carrier and Wei, arXiv:cond-mat/0403409), while its gaps are usually too narrow, and its spin splittings have had only one test against measurement (Sakano et al., arXiv:1205.3005)."}, "notes": ["The bands, and so the gap, were made self-consistent with spin–orbit coupling, with no atom moved.", "The crystal has an inversion, which with time reversal keeps every level twofold, so no band's spins are split.", "Coordinates of k are in the reciprocal axes of the conventional cell."], "caution": "The crystal's structure or ground state is in some doubt; see the notes after the results.", "values": {"r²SCAN_gap_without_the_coupling_eV": 0.31, "r²SCAN_gap_with_the_coupling_eV": 0.26, "valence_top_at": "Γ", "conduction_bottom_at": "zone-boundary point k = (0, 1, 0)", "valence_spin_splitting_meV": 0, "valence_spin_splitting_coefficient_α_eV_Å": 0, "conduction_spin_splitting_meV": 0, "conduction_spin_splitting_coefficient_α_eV_Å": 0}, "structure": {"cell": {"a": 7.09, "b": 12.283, "c": 7.102, "beta": 109.5}, "sites": [["Ca", "2a", 0, 0, 0], ["Ca", "4g", 0, 0.3321, 0], ["Th", "4h", 0, 0.1665, 0.5], ["Zr", "2d", 0, 0.5, 0.5], ["P", "4i", 0.2605, 0, 0.7324], ["P", "8j", 0.2367, 0.3411, 0.7336]], "relaxed_in": "r²SCAN", "starting_structure": "a calculated one from the Alexandria database"}, "ground_state": {"method": "r²SCAN", "program": "dft", "energy_above_hull_meV_per_atom": 25, "magnetic_order": "none"}, "notes_on_the_results": {"notes": ["Without the coupling, the valence edge at Γ has three levels within 178 meV. With it, the second pair of levels there lies 74 meV lower than the first, and the third 214 meV lower. The closest fit to one threefold level has a split-off energy of 93 meV. That doesn't count as a value, since the fit misses one of the levels by 18 meV.", "Without the coupling, the conduction edge isn't a threefold level that lies clear of the other bands, so it gets no split-off energy.", "The remaining notes are on the crystal's structure and ground state.", "In r²SCAN, a gap as narrow as this crystal's is often half the real one, or less."]}, "run_times": {"this_property": ["r²SCAN+SOC single point with band energies (12 atoms, 60 k-points, with a search for the band edges over many further k-points): 29 s on 16 vCPUs (Intel Xeon)."]}}